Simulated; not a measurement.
{"formula": "Ta2Nb2In", "space_group": "C2/m", "property": "relaxed structure and formation energy", "method": {"name": "r²SCAN", "program": "dft", "known_error": "On alloys and other crystals with few anions or none in our tests, it missed measured formation enthalpies by 0.05 eV per atom and volumes by 1.5% on average. Its competing phases and elements may have used any of our builds. Put on one zero, their energies agreed within 0.13 meV per atom in nine of ten, but about one magnetic run in fifty ended in another state."}, "notes": ["A learned potential took the relaxation's first steps, and DFT finished it. No distortion of lower symmetry was looked for, except any that an order of spins or orbitals brings, so the crystal may be unstable against one.", "The values with spin–orbit coupling rest on a further run, with no atom moved. All the others leave it out.", "The hull is built from a list of measured and predicted phases of these elements, in the same method. Most of those were relaxed by a learned potential and then loosely by DFT, which in a few left the potential's cell as it was.", "In our tests the cohesive energies of 22 transition metals missed by 0.4 eV per atom on average, and a compound carries its elements' errors in proportion.", "The states at the Fermi level are averaged over about 0.1 eV.", "The formation energy is relative to bcc Ta, bcc Nb and tetragonal In.", "Our list of phases has no other structure of this formula, so none was compared."], "values": {"formation_energy_eV_per_atom": -0.012, "energy_above_hull_meV_per_atom": 48, "cohesive_energy_eV_per_atom": 6.25, "band_gap_eV": 0.0, "states_at_fermi_level_per_eV_per_atom": 0.89, "unenhanced_sommerfeld_coefficient_mJ_per_K2_per_mol_of_atoms": 2.09, "density_g_per_cm3": 11.73, "volume_Å3_per_atom": 18.75, "magnetic_order": "none", "formation_energy_with_spin_orbit_eV_per_atom": -0.016, "band_gap_with_spin_orbit_eV": 0.0, "states_at_fermi_level_with_spin_orbit_per_eV_per_atom": 0.91, "dimensions_of_bonding": 3, "is_polar": false, "nearest_neighbours_Å": {"Ta–Nb": 2.72, "In–In": 2.89}, "neighbours": {"Ta": "6 Nb at 2.72 to 3.39 Å, 6 Ta (2 at 2.83, 2 at 2.89 and 2 at 3.19 Å) and 1 In at 2.98 Å", "Nb": "6 Ta at 2.72 to 3.39 Å, 3 Nb (2 at 2.89 and 1 at 2.92 Å) and 4 In (2 at 2.98 and 2 at 3.28 Å)", "In": "2 In at 2.89 Å, 2 Ta at 2.98 Å and 8 Nb (4 at 2.98 and 4 at 3.28 Å)"}, "lowest_mixture_of_other_formulas": [{"formula": "Nb3In", "space_group": "P4/mmm", "share_of_atoms": 0.492, "formation_energy_eV_per_atom": -0.085, "structure_is_from": "Alexandria"}, {"formula": "Ta", "space_group": "P-42_1m", "share_of_atoms": 0.4, "formation_energy_eV_per_atom": -0.01, "lies_below_the_elements_reference": true, "structure_is_from": "the Materials Project"}, {"formula": "Nb2In5", "space_group": "P4/mbm", "share_of_atoms": 0.108, "formation_energy_eV_per_atom": -0.135, "structure_is_by_analogy": true}], "energy_above_that_mixture_meV_per_atom": 48}, "structure": {"cell": {"a": 13.751, "b": 4.732, "c": 2.894, "beta": 95.12}, "sites": [["Ta", "4i", 0.2088, 0, 0.7981], ["Nb", "4i", 0.396, 0, 0.5674], ["In", "2a", 0, 0, 0]], "relaxed_in": "r²SCAN", "before_relaxation": {"source": "a calculated one from the Alexandria database", "space_group": "C2/m", "cell": {"a": 13.843, "b": 4.733, "c": 2.912, "beta": 95.16}, "sites": [["Ta", "4i", 0.2085, 0, 0.8003], ["Nb", "4i", 0.3955, 0, 0.5652], ["In", "2a", 0, 0, 0]]}}, "notes_on_the_results": {"notes": ["No lower state came from starting with parallel or opposed spins."]}, "run_times": {"relaxation_and_ground_state": ["The learned potential PET-MAD, first guess at the structure, which DFT may not use (5 atoms): 12 s on 4 vCPUs (AMD EPYC).", "r²SCAN single point, 11 runs (5 atoms): from 7 s (384 k-points, light settings) to 17 s (320 k-points, spin-polarised, light settings) on 4 vCPUs (AMD EPYC), summing to 2.3 min.", "r²SCAN single point, 6 runs (10 atoms, 192 k-points, spin-polarised, light settings): 10 to 15 s each on 16 vCPUs (AMD EPYC), summing to 71 s.", "r²SCAN relaxation (5 atoms, 400 k-points, 8 steps): 10 s on 16 vCPUs (AMD EPYC).", "r²SCAN single point with band energies (5 atoms, 480 k-points, bands at 622 k-points): 11 s on 16 vCPUs (AMD EPYC).", "r²SCAN single point with density of states (5 atoms, 200 k-points, 1,600-point k-mesh for the density of states): 17 s on 4 vCPUs (AMD EPYC).", "r²SCAN+SOC single point with density of states (5 atoms, 200 k-points, 1,600-point k-mesh for the density of states): 19 s on 16 vCPUs (AMD EPYC).", "Together these used 41 vCPU-minutes."]}}